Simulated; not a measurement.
{"material": "P4/nmm HfSiS(001) on P6₃/mmc V₂AlC(0001)", "family": "joints between two conductors", "design": {"substrate": "V2AlC", "film": "HfSiS", "fit": 1}, "method": "One abrupt interface between two stoichiometric slabs in vacuum, at 0 K, with the film strained to the substrate. Indices are on the axes of each space group's standard setting. Each crystal was relaxed beforehand in r²SCAN+rVV10 in VASP. The learned potential PET-MAD ranked its faces and endings, and with D3 chose the arrangement, and but for magnetic metals and some other magnets set the film's thinning and inner displacements and each slab's far face, which DFT holds as they are. r²SCAN+rVV10 in our DFT code (PAW, 480 eV, dipole correction) relaxed up to 6 Å on each side of the interface, and the same atoms of each slab alone, for up to three pairs of endings. The values are those of the pair with the highest work of separation less the cost of its two cuts, which is the potential's less what the bare slabs gain in DFT.", "check_against_measurements": {"summary": "The works were compared with published values for 30 pairs. The 6 pairs of solid elements, whose values rest on estimated surface energies, were 0.27 J/m² off (root mean square), but the 24 of a metal on a carbide, nitride or boride, mostly measured as liquid drops and then raised by 28% (the median by which the solid metals' calculated surface energies exceed their liquids' measured surface tensions), were 1.3 J/m² too high on average, and their differences hardly beat predicting none (1.15 against 1.26 J/m²). The work functions of 41 faces, nearly all of elements, were 0.31 eV off, and 0.11 eV too low on average. Works between other compounds, and the distance, are unchecked. About a fifth of the library was added after this comparison: most of its magnets, ordered alloys and semimetals, every crystal of over 24 atoms, and those with Pr, Nd or a noble gas.", "properties": {"work of separation": {"bar": "missed, with an error in a change of 1.18 J/m², against a bar of 0.45 and 1.44 for predicting no change", "least_change_taken_as_resolved": "1.45 J/m²"}, "contact potential": {"bar": "missed, with an error in a change of 0.41 eV, against a bar of 0.30 and 0.82 for predicting no change", "least_change_taken_as_resolved": "0.45 eV"}}}, "warnings": ["Nothing tests how far the two crystals would react in time, or whether this interface could be grown. Other faces, endings or oxygen contents can give very different values."], "caution": "Some of these results are doubtful; see the notes after them.", "substrate": {"formula": "V2AlC", "space_group": "P6_3/mmc", "lattice_lengths_A": [2.88, 2.88, 13.097], "face": "(0001)", "cells_in_the_ending": 1, "outer_planes_before_relaxing": "V, C at 1.1 Å, V at 2.3 Å", "on_the_relaxed_bare_face": "each element's outermost atom lies at a depth of 0.0 Å for V, 1.0 Å for C and 4.4 Å for Al", "bare_work_function_eV": 4.9}, "film": {"formula": "HfSiS", "space_group": "P4/nmm", "lattice_lengths_A": [3.515, 3.515, 7.999], "face": "(001)", "cells_in_the_ending": 1, "outer_planes_before_relaxing": "S, Hf at 0.9 Å", "on_the_relaxed_bare_face": "each element's outermost atom lies at a depth of 0.0 Å for S, 1.0 Å for Hf and 3.2 Å for Si", "note": "The lattice lengths are the unstrained crystal's, and the bare levels the strained film's.", "bare_work_function_eV": 4.75}, "fit": "3 cells of HfSiS(001) on 5 of V₂AlC(0001), with [110] along [1-100], in 35.9 Å² and 76 atoms; the film is strained by +0.3% and −3.4% in the plane and +1.7% along its normal", "values": {"work_of_separation_J_per_m2": 2.95, "shortest_distance_across_A": 2.35, "contact_potential_eV": -0.15}, "standard_errors": {}, "definitions": {"work_of_separation_J_per_m2": "The energy to part the interface into two relaxed slabs, with the film still strained.", "shortest_distance_across_A": "The shortest distance between an atom of the substrate and one of the film.", "contact_potential_eV": "The film's work function less the substrate's, on the bare faces that join."}, "search": ["the learned potential PET-MAD, with D3's dispersion, relaxed 32 placings of 2 pairs of endings, and has a work of separation of 3.40 J/m² for this one", "V₂AlC ends, before relaxing and in one cell of its face, in V, C at 1.1 Å, V at 2.3 Å", "HfSiS ends, before relaxing and in one cell of its face, in S, Hf at 0.9 Å"], "other_endings": [], "bonding": "shortest distance across 2.35 Å (S–V, the film's atom first); contacts within 1.17 times their covalent radii and 0.7 Å of both atoms' shortest: S–V 19.5 per nm² at 2.35–2.60 Å", "structure": {"cell_A": [[0.0, 4.988, 0.0], [-7.199, -2.494, 0.0], [0.0, 0.0, 40.32]], "symbols": "Al V C V Al V C V Al V C V Al V C V Al V C V Al V C V Al V C V Al V C V Al V C V Al V C V S Hf Si Si Hf S S Hf Si Si Hf S S Hf Si Si Hf S S Hf Si Si Hf S S Hf Si Si Hf S S Hf Si Si Hf S", "substrate_atoms": 40, "positions_from_the_learned_potential_A": [[-5.76, 1.67, 6.56], [-4.32, 0.83, 8.77], [-5.76, 0.0, 9.89], [-5.76, 1.67, 11.02], [-4.32, 0.83, 13.17], [-5.76, 1.67, 15.32], [-5.75, -0.0, 16.46], [-4.29, 0.85, 17.51], [-2.88, 1.67, 6.56], [-1.44, 0.83, 8.77], [-2.88, 0.0, 9.89], [-2.88, 1.67, 11.02], [-1.44, 0.83, 13.17], [-2.85, 1.65, 15.32], [-2.87, 0.0, 16.43], [-1.42, 0.81, 17.63], [-4.32, -0.83, 6.56], [-2.88, 3.33, 8.77], [-4.32, 2.5, 9.89], [-4.32, -0.83, 11.02], [-2.88, 3.33, 13.17], [-4.34, -0.84, 15.33], [-4.32, 2.49, 16.42], [-2.91, 3.34, 17.51], [-7.2, -0.83, 6.56], [-5.76, -1.66, 8.77], [-7.2, -2.49, 9.89], [-7.2, -0.83, 11.02], [-5.76, -1.66, 13.17], [-7.2, -0.84, 15.32], [-7.2, -2.49, 16.46], [-5.77, -1.68, 17.63], [-1.44, 4.16, 6.56], [-7.2, 0.83, 8.77], [-1.44, 2.5, 9.89], [-1.44, 4.16, 11.02], [0.0, 3.33, 13.17], [-1.44, 4.17, 15.32], [-1.44, 2.49, 16.46], [-7.2, 0.82, 17.48], [-2.39, 1.98, 33.76], [-7.19, -0.52, 32.75], [-1.19, 0.73, 30.63], [-1.19, 3.23, 30.63], [-2.39, 1.98, 28.49], [-7.18, -0.52, 27.57], [-2.39, 1.98, 25.59], [-7.19, -0.52, 24.67], [-1.19, 0.73, 22.53], [-1.19, 3.22, 22.54], [-2.4, 1.98, 20.4], [-7.19, -0.53, 19.41], [-7.19, 1.98, 33.76], [-4.79, 1.98, 32.75], [-5.98, 0.73, 30.63], [-5.99, -1.76, 30.63], [-7.18, 1.98, 28.49], [-4.78, 1.98, 27.57], [-7.19, 1.98, 25.59], [-4.79, 1.98, 24.67], [-5.99, 0.73, 22.54], [-5.99, -1.76, 22.53], [-7.19, 1.98, 20.42], [-4.8, 1.98, 19.49], [-4.79, -0.52, 33.76], [-2.39, -0.52, 32.75], [-3.59, 3.23, 30.63], [-3.59, 0.73, 30.63], [-4.78, -0.52, 28.49], [-2.38, -0.52, 27.57], [-4.79, -0.52, 25.59], [-2.39, -0.52, 24.67], [-3.58, 3.23, 22.54], [-3.59, 0.74, 22.53], [-4.78, -0.52, 20.4], [-2.37, -0.51, 19.49]], "relaxed_positions_A": [[-5.76, 1.67, 6.56], [-4.32, 0.83, 8.77], [-5.76, 0.0, 9.89], [-5.76, 1.67, 11.02], [-4.32, 0.83, 13.17], [-5.75, 1.67, 15.33], [-5.75, -0.01, 16.45], [-4.32, 0.85, 17.51], [-2.88, 1.67, 6.56], [-1.44, 0.83, 8.77], [-2.88, 0.0, 9.89], [-2.88, 1.67, 11.02], [-1.44, 0.83, 13.17], [-2.87, 1.66, 15.34], [-2.87, 0.01, 16.44], [-1.4, 0.81, 17.62], [-4.32, -0.83, 6.56], [-2.88, 3.33, 8.77], [-4.32, 2.5, 9.89], [-4.32, -0.83, 11.02], [-2.88, 3.33, 13.17], [-4.33, -0.84, 15.33], [-4.33, 2.51, 16.44], [-2.89, 3.34, 17.52], [-7.2, -0.83, 6.56], [-5.76, -1.66, 8.77], [-7.2, -2.49, 9.89], [-7.2, -0.83, 11.02], [-5.76, -1.66, 13.17], [-7.2, -0.84, 15.32], [-7.2, -2.48, 16.43], [-5.79, -1.68, 17.62], [-1.44, 4.16, 6.56], [-7.2, 0.83, 8.77], [-1.44, 2.5, 9.89], [-1.44, 4.16, 11.02], [0.0, 3.33, 13.17], [-1.45, 4.17, 15.33], [-1.45, 2.49, 16.46], [-7.2, 0.83, 17.46], [-2.39, 2.01, 33.86], [-7.18, -0.49, 32.85], [-1.18, 0.76, 30.72], [-1.19, 3.25, 30.72], [-2.38, 2.0, 28.59], [-7.18, -0.49, 27.66], [-2.39, 2.01, 25.69], [-7.18, -0.49, 24.77], [-1.18, 0.76, 22.61], [-1.18, 3.25, 22.61], [-2.39, 2.01, 20.47], [-7.19, -0.47, 19.43], [-7.19, 2.01, 33.86], [-4.78, 2.01, 32.85], [-5.98, 0.76, 30.72], [-5.98, -1.73, 30.72], [-7.18, 2.0, 28.59], [-4.78, 2.01, 27.66], [-7.18, 2.01, 25.69], [-4.79, 2.01, 24.77], [-5.99, 0.75, 22.61], [-5.98, -1.74, 22.6], [-7.19, 2.0, 20.47], [-4.8, 2.0, 19.51], [-4.79, -0.49, 33.86], [-2.38, -0.49, 32.85], [-3.58, 3.25, 30.72], [-3.58, 0.76, 30.72], [-4.78, -0.49, 28.59], [-2.38, -0.49, 27.66], [-4.79, -0.49, 25.69], [-2.39, -0.49, 24.77], [-3.58, 3.26, 22.61], [-3.59, 0.77, 22.61], [-4.77, -0.49, 20.46], [-2.37, -0.49, 19.51]], "largest_force_eV_per_A": 0.019}, "notes_on_the_results": {"warnings": ["HfSiS has few states at its Fermi level, which its faces, strain or doping can therefore move, and it's calculated without spin–orbit coupling."]}, "run_times": ["structure search with the learned potential PET-MAD and D3 (76 atoms): 104 s on 16 vCPUs (AMD EPYC).", "r²SCAN+rVV10 relaxation of a slab in our DFT code, 3 runs (36 to 76 atoms): 40 to 347 s each on 16 vCPUs (AMD EPYC, Intel Xeon).", "r²SCAN+rVV10 single point of a slab in our DFT code, 3 runs (36 to 76 atoms): 109 to 447 s each on 16 vCPUs (Intel Xeon)."]}